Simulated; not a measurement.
{"formula": "K2CuNbS4", "space_group": "Fddd", "property": "spin–orbit splittings at the band edges", "method": {"name": "r²SCAN with spin–orbit coupling", "program": "dft", "known_error": "In our tests on 11 semiconductors with no atom heavier than tellurium, r²SCAN's split-off energies were typically 5% under the measured ones (in Carrier and Wei, arXiv:cond-mat/0403409), while its gaps are usually too narrow, and its spin splittings have had only one test against measurement (Sakano et al., arXiv:1205.3005)."}, "notes": ["The bands, and so the gap, were made self-consistent with spin–orbit coupling, with no atom moved.", "The crystal has an inversion, which with time reversal keeps every level twofold, so no band's spins are split.", "Coordinates of k are in the reciprocal axes of the conventional cell.", "The remaining notes are on the crystal's structure and ground state.", "A crystal with this formula and space group has been made, but this one began from another, predicted structure, and needn't have the same arrangement of atoms.", "r²SCAN+rVV10 puts Cu's and Ag's filled d levels too high, so such a compound's gap is typically 0.6 to 1.1 eV too narrow, and can close."], "values": {"r²SCAN_gap_without_the_coupling_eV": 1.7, "r²SCAN_gap_with_the_coupling_eV": 1.7, "valence_top_at": "near k = (0.57, 0.01, 0.01)", "conduction_bottom_at": "Γ", "valence_spin_splitting_meV": 0, "valence_spin_splitting_coefficient_α_eV_Å": 0, "conduction_spin_splitting_meV": 0, "conduction_spin_splitting_coefficient_α_eV_Å": 0}, "structure": {"origin_choice": 2, "cell": {"a": 5.49, "b": 13.035, "c": 22.841}, "sites": [["K", "16g", 0.125, 0.125, 0.3029], ["Cu", "8a", 0.125, 0.125, 0.125], ["Nb", "8b", 0.125, 0.125, 0.625], ["S", "32h", 0.1237, 0.273, 0.8192]], "relaxed_in": "r²SCAN+rVV10", "starting_structure": "a calculated one from the Alexandria database"}, "ground_state": {"method": "r²SCAN+rVV10", "program": "dft", "energy_above_hull_meV_per_atom": 7, "magnetic_order": "none"}, "notes_on_the_results": {"notes": ["Without the coupling, neither edge is a threefold level that lies clear of the other bands, so no split-off energy is given.", "The remaining notes are on the crystal's structure and ground state.", "The crystal lies 7 meV per atom above another structure of this formula, a measured one (COD 8103944) in space group Fddd too but with its atoms arranged differently."]}, "run_times": {"this_property": ["r²SCAN single point (16 atoms, 20 k-points): 16 s on 4 vCPUs (Intel Xeon).", "r²SCAN single point (16 atoms, 160 k-points): 19 s on 16 vCPUs (Intel Xeon).", "r²SCAN single point with band energies (16 atoms, 20 k-points, bands at 42 k-points): 4 s on 16 vCPUs (AMD EPYC).", "r²SCAN single point with band energies (16 atoms, 20 k-points, bands at 13 k-points): 23 s on 4 vCPUs (Intel Xeon).", "r²SCAN+SOC single point with band energies (16 atoms, 20 k-points, with a search for the band edges over many further k-points): 43 s on 16 vCPUs (Intel Xeon).", "Together these used 20 vCPU-minutes."]}}